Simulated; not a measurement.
{"formula": "Ba5Sr", "space_group": "Cmmm", "property": "electric field gradients and quadrupole couplings", "method": {"name": "r²SCAN", "program": "dft", "known_error": "In our tests on 74 crystals, none a known magnet or with a U, 83 quadrupole couplings lay typically 10% from the measured ones, but small ones can be far off, and in four salts with nearly degenerate d orbitals Fe's Mössbauer splittings were mostly 1.6 to 3 times too large."}, "notes": ["The gradients are for atoms at rest. Vzz is the tensor's principal value of largest size. A coupling is the size of eQVzz/h, for the isotope's tabulated quadrupole moment Q (Stone, IAEA, INDC(NDS)-0833, 2021). A site's number counts its element's sites in the structure's order."], "caution": "Some of these results are doubtful; see the notes after them.", "structure": {"cell": {"a": 7.202, "b": 21.827, "c": 4.945}, "sites": [["Ba", "2a", 0, 0, 0], ["Ba", "4i", 0, 0.3373, 0], ["Ba", "4j", 0, 0.1681, 0.5], ["Sr", "2c", 0.5, 0, 0.5]], "relaxed_in": "r²SCAN", "starting_structure": "a calculated one from the Alexandria database"}, "values": {"sites": {"Ba1": {"Vzz_1e21_V_per_m2": -1.48, "asymmetry": 0.17, "Vzz_axis": "along a", "isotope": "137Ba", "quadrupole_coupling_size_MHz": 8.47, "highest_NQR_line_MHz": 4.25}, "Ba2": {"Vzz_1e21_V_per_m2": -2.56, "asymmetry": 0.24, "isotope": "137Ba", "quadrupole_coupling_size_MHz": 14.6, "highest_NQR_line_MHz": 7.37}, "Ba3": {"Vzz_1e21_V_per_m2": -2.06, "asymmetry": 0.71, "isotope": "137Ba", "quadrupole_coupling_size_MHz": 11.7, "highest_NQR_line_MHz": 6.34}, "Sr": {"Vzz_1e21_V_per_m2": 1.17, "asymmetry": 0.44, "isotope": "87Sr", "quadrupole_coupling_size_MHz": 8.62, "highest_NQR_line_MHz": 1.41}}}, "ground_state": {"method": "r²SCAN", "program": "dft", "energy_above_hull_meV_per_atom": 4, "magnetic_order": "antiferromagnetic", "kind_of_order_is_decided_in_this_method": false}, "notes_on_the_results": {"notes": ["At Sr, a coarser mesh of k-points may change the gradient by up to a quarter, or by 0.04 × 10²¹ V/m² where it is small.", "The gradients are those of the magnetic state, whose order, uneven filling of the orbitals or slight distortion can give a site a gradient or an asymmetry that the structure's symmetry forbids. Where it makes a site's atoms differ, the largest is given. Vzz runs from −2.56 to +2.28 at Ba2, from −2.06 to −1.04 at Ba3 and from −0.69 to +1.17 at Sr. An NQR line leaves out the hyperfine field of that order, which would split it.", "The remaining notes are on the crystal's structure and ground state.", "The magnetic order is undecided, since the runs disagree on how the lowest states rank. DFT often gives a metal weak moments that the real one lacks, so this one's may not be real.", "In its magnetic order, a distortion strains the crystal by up to 0.9% and shifts atoms by up to 0.06 Å, which is averaged out in the structure that is given."]}, "run_times": {"this_property": ["r²SCAN single point with electric field gradients, with its SCF unconverged, 4 runs (24 atoms, spin-polarised): from 16 min (64 k-points) to 54 min (132 k-points) on 16 vCPUs (AMD EPYC), summing to 2.1 h.", "r²SCAN single point with electric field gradients, 2 runs (24 atoms, spin-polarised): 23 min (64 k-points) and 33 min (132 k-points) on 32 vCPUs.", "Together these used 63 vCPU-hours."]}}